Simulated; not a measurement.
{"formula": "Cr2PdAu6", "space_group": "C2/m", "property": "Bader charges", "method": {"name": "r²SCAN, with Bader's analysis of the density", "program": "our DFT code", "known_error": "In our tests on over 100 crystals, our DFT code's and VASP's mean charges of an element differed by 0.01 e in the median, and by about 0.3 e at most, in perchlorates, where our DFT code's match a calculation with all the electrons."}, "notes": ["Sites are numbered by element in the order of the structure's list, and are given only where an element's atoms differ by 0.05 e or more.", "A Bader charge is not an oxidation state: in a salt it's usually smaller, and in an alloy it also counts how the atoms share the space.", "Our own script averages the atoms' charges, and gives any maximum of the density on a bond between two like atoms of a non-metal or metalloid to those atoms.", "Electrons between the atoms, as in an electride, count as an atom's unless the density has a maximum there.", "The values leave out spin–orbit coupling.", "The remaining notes are on the crystal's structure and ground state.", "r²SCAN can give a metal moments that are too large, or that the real one lacks, and can choose the wrong order."], "values": {"mean_charges_e": {"Cr": 0.99, "Pd": -0.17, "Au": -0.3}, "charges_of_unlike_sites_e": {"Au1": -0.39, "Au2": -0.29, "Au3": -0.23}, "mean_basin_volumes_Å3": {"Cr": 11.3, "Pd": 16.3, "Au": 18.6}}, "structure": {"cell": {"a": 12.277, "b": 4.004, "c": 6.47, "beta": 109.22}, "sites": [["Cr", "4i", 0.4442, 0, 0.6664], ["Pd", "2a", 0, 0, 0], ["Au", "4i", 0.1058, 0, 0.6671], ["Au", "4i", 0.2196, 0, 0.3358], ["Au", "4i", 0.3382, 0, 0.9987]], "relaxed_in": "r²SCAN", "starting_structure": "a calculated one from the Alexandria database"}, "ground_state": {"method": "r²SCAN", "program": "our DFT code", "energy_above_hull_meV_per_atom": 0, "magnetic_order": "antiferromagnetic"}, "run_times": {"this_property": ["Our DFT code, r²SCAN single point with Bader charges (18 atoms, 288 k-points, spin-polarised): 66 s on 16 vCPUs (AMD EPYC)."]}}